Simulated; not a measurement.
{"formula": "K2MoCl2F4", "space_group": "C2/m", "property": "relaxed structure and formation energy", "method": {"name": "r²SCAN+U (U = 2.7 eV on Mo)", "program": "dft", "known_error": "On oxides and halides with a U in our tests, it missed measured formation enthalpies by 0.03 eV per atom and volumes by 1% on average. Its competing phases and elements may have used any of our builds. Put on one zero, their energies agreed within 0.13 meV per atom in nine of ten, but about one magnetic run in fifty ended in another state."}, "notes": ["A learned potential took the relaxation's first steps, and DFT finished it. No distortion of lower symmetry was looked for, except any that an order of spins or orbitals brings, so the crystal may be unstable against one.", "The hull is built from a list of measured and predicted phases of these elements, in the same method. Most of those were relaxed by a learned potential and then loosely by DFT, which in a few left the potential's cell as it was.", "The energies of the metals with a U, and of O₂, F₂ and Cl₂, each have a shift that is fitted to measured formation enthalpies.", "In our tests on fluorides of Cr and Co, the method favoured the metal's higher valence by about 0.2 eV per metal atom, which bears on the energy above the hull.", "The formation energy is relative to bcc K, Mo's fitted energy, Cl₂'s fitted energy and F₂'s fitted energy.", "Our list of phases has no other structure of this formula, so none was compared.", "The gap in r²SCAN+U may be too narrow, but a U on Mo or W can also open a gap in a crystal that is really a metal.", "r²SCAN+U can choose the wrong magnetic order, or give one to a crystal that really has none."], "caution": "Some of these results are doubtful; see the notes after them.", "structure": {"cell": {"a": 11.187, "b": 5.874, "c": 7.429, "beta": 110.65}, "sites": [["K", "4i", 0.2559, 0, 0.7833], ["Mo", "2a", 0, 0, 0], ["Cl", "4i", 0.1588, 0, 0.3254], ["F", "8j", 0.0993, 0.2307, 0.9295]], "relaxed_in": "r²SCAN+U (U = 2.7 eV on Mo)", "before_relaxation": {"source": "a calculated one, made by putting other elements into a structure from the Materials Project or the Crystallography Open Database and relaxing it with the learned potential PET-OMat", "space_group": "C2/m", "cell": {"a": 11.066, "b": 6.369, "c": 7.304, "beta": 121.16}, "sites": [["K", "4i", 0.2537, 0, 0.7922], ["Mo", "2a", 0, 0, 0], ["Cl", "4i", 0.2312, 0, 0.3334], ["F", "8j", 0.0719, 0.2187, 0.8897]]}}, "values": {"formation_energy_eV_per_atom": -2.548, "energy_above_hull_meV_per_atom": 0, "band_gap_eV": 2.2, "gap_is_direct": false, "least_direct_gap_eV": 2.23, "density_g_per_cm3": 2.33, "volume_Å3_per_atom": 25.38, "magnetic_order": "ferromagnetic", "kind_of_order_is_decided_in_this_method": false, "net_moment_μB_per_formula_unit": 2.0, "dimensions_of_bonding": 3, "is_polar": false, "nearest_neighbours_Å": {"Mo–F": 1.94, "Mo–Cl": 2.44, "K–F": 2.69}, "neighbours": {"K": "4 F (2 at 2.69 and 2 at 2.73 Å) and 3 Cl (1 at 3.19 and 2 at 3.28 Å)", "Mo": "4 F at 1.94 Å and 2 Cl at 2.44 Å [MoF₄Cl₂ octahedron]", "Cl": "1 Mo at 2.44 Å and 3 K (1 at 3.19 and 2 at 3.28 Å)", "F": "1 Mo at 1.94 Å and 2 K at 2.69 and 2.73 Å"}, "shortest_distances_of_other_pairs_Å": {"K–Mo": 3.75}, "lowest_mixture_of_other_formulas": [{"formula": "K3MoCl6", "space_group": "P2_1/c", "share_of_atoms": 0.37, "formation_energy_eV_per_atom": -1.911, "structure_is_from": "the Materials Project"}, {"formula": "K2MoF6", "space_group": "P-3m1", "share_of_atoms": 0.333, "formation_energy_eV_per_atom": -2.986, "structure_is_from": "our own calculations"}, {"formula": "KMoF6", "space_group": "P-1", "share_of_atoms": 0.296, "formation_energy_eV_per_atom": -2.852, "structure_is_by_analogy": true}], "energy_above_that_mixture_meV_per_atom": 0}, "notes_on_the_results": {"notes": ["The lowest orders that were compared lie within 1 meV per magnetic atom of each other, so in this method the crystal would order only below about 10 K, if at all, unless other pairs of spins couple more strongly.", "The crystal's relaxation moved far from the starting structure.", "The magnetic order is undecided, since the lowest states are too close to rank with confidence.", "The gap depends on the order: in r²SCAN+U and on the same k-points, another state, with opposed spins and no net moment, has a gap that is 0.06 eV wider.", "Occupations of the d shells' natural orbitals, out of 1 for each spin, with U = 2.7 eV on Mo: Mo, majority 0.98 × 2, 0.35, 0.31, 0.23 and minority 0.32, 0.28, 0.19, 0.15 × 2.", "The electrons with a U may settle in several states, and this is the lowest that a search found in this cell.", "The band gap is indirect, from the zone-boundary point k = (1, 0, 0) to Γ. Both edges of the gap belong to the majority spin. The least direct gap within one spin lies at the zone-boundary point k = (0, 0, 0.5). Here k is in the reciprocal axes of the conventional cell."]}, "run_times": {"relaxation_and_ground_state": ["r²SCAN+U single point, 15 runs: from 7 s (9 atoms, 30 k-points, light settings) to 20 s (18 atoms, 24 k-points, spin-polarised, light settings) on 4 vCPUs (Intel Xeon), summing to 3.4 min.", "r²SCAN+U single point, 8 runs (spin-polarised): from 5 s (18 atoms, 18 k-points, light settings) to 14 s (9 atoms, 200 k-points) on 16 vCPUs, summing to 79 s.", "r²SCAN+U search for the lowest filling of the orbitals, 2 runs (9 atoms, spin-polarised, light settings): 10 s (15 k-points) and 48 s (16 k-points) on 4 vCPUs (Intel Xeon).", "r²SCAN+U relaxation, 4 runs (spin-polarised): from 5 s (18 atoms, 24 k-points, 2 steps) to 42 s (18 atoms, 24 k-points, 9 steps) on 16 vCPUs, summing to 67 s.", "r²SCAN+U single point with band energies, 2 runs (9 atoms, 200 k-points, spin-polarised): 18 s (bands at 40 k-points) and 35 s (bands at 106 k-points) on 16 vCPUs.", "Together these used 71 vCPU-minutes."]}}